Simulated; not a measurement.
{"material": "amorphous SiO₂/largely crystalline HfO₂ with an oxide layer of 75% Ta and 25% Ce", "family": "dipole layers between amorphous silica and largely crystalline hafnia", "design": {"dopant": "Ce", "codopant": "Ta", "share": 75}, "added_cations_1e14_per_cm2": {"Ce": 1.81, "Ta": 5.44}, "method": "Learned potentials made this structure. NEP89 quenched the two films, and PET-MAD relaxed them, and then, with every mass set to 25 u, melted the middle of the stack at 5000 K, held it at 3200 K for 4.5 ps, cooled it to 1400 K in 9 ps and then to 100 K, and relaxed it. r²SCAN at 500 eV (PAW, Γ point, dipole correction) then relaxed it for up to 12 steps, towards 0.12 eV/Å. Atoms tagged 0 stayed where the potentials put them, and those tagged 2 moved as one body. The undoped stacks' and crystalline oxides' values were calculated beforehand in the DFT code, with the same PAW files. A threshold shift is the vacuum step of a blank, which is the same stack with a layer of HfO₂, less this stack's.", "check_against_measurements": "This method missed its check: for six elements, differences between mean shifts were 0.32 V off, where 0.25 was allowed and predicting no change gives 0.44. That supports a large change's direction, and not its size. The other quantities are unchecked. No measured shift was compared for Ce.", "limits": "There is no silicon channel, gate metal or fixed charge, and the layer was put at the interface by hand. The potentials have no explicit long-range electrostatics. PET-MAD's energies favour large dipoles more than r²SCAN's do, so it probably exaggerates differences between layers. The slab's free faces can set its gap. The melt's height is fixed by an assumed volume for each oxide, which the added thickness mostly repeats.", "note": "This is one small glass. Its step scatters from glass to glass by 0.6 to 1.2 V, depending on the layer, so only the mean of many is a prediction. A state's shares are as the DFT code divides it among the atoms, and another division would give other shares.", "zero_of_the_shifts": "The blank only adds HfO₂ to HfO₂, which should shift nothing, yet its vacuum step lies 0.26 ± 0.05 V from that of the stack with no layer, for an unknown cause. So the zero of these shifts is unsure by about that much, and those from the blank were mostly more negative than the measured ones.", "threshold_shift_of_all_cells_V": {"mean": -0.377, "standard_error": 0.063, "cells": 125, "mean_from_the_stack_with_no_layer": -0.113}, "r2SCAN": {"vacuum_step_hafnia_less_silica_eV": -0.632, "slab_gap_eV": 1.365, "highest_filled_state_shares": {"O": 0.94, "Si": 0.0, "Hf": 0.05, "Ta": 0.0, "Ce": 0.01}, "lowest_empty_state_shares": {"O": 0.03, "Si": 0.0, "Hf": 0.0, "Ta": 0.0, "Ce": 0.97}, "threshold_shift_V": -0.284, "largest_force_left_eV_per_angstrom": 0.085, "dopants": {"Ce": {"effective_coordination_number": 4.2, "oxygen_bond_angstrom": 2.161, "share_of_its_oxygens_on_Si": 0.44, "share_of_its_oxygens_on_Hf": 0.22}, "Ta": {"effective_coordination_number": 5.01, "oxygen_bond_angstrom": 1.941, "share_of_its_oxygens_on_Si": 0.25, "share_of_its_oxygens_on_Hf": 0.54}}, "Si_O_Si_bridges": 42, "oxygens_on_one_Si": 12, "O_O_bonds": 0}, "structure_from_the_learned_potentials": {"cell_angstrom": [10.5, 10.5, 30.0], "elements": "O O O O O O O O O O Si O O Si O Si O Si Si Si O O Si O Si Si O O O O O O O O O Si Si Si Si O O O O Si Si Si Si O O O O O O Si O Si Si Si O Si Si O O O Si O O O O O O O O O Hf O O Hf O O O O Hf Hf O Hf Hf O O O O O O O Hf Hf Hf O O O Hf O O O O Hf O O O O O Hf Hf O O O O Hf O O O Hf Hf O O Hf Hf O O O Hf O Hf O O Hf Hf O Hf O Hf O O O Ta O Ce O Ta O Ta O O O Ta O O O O O Ta O O O O O O Ta O Ce O", "tags": "111111010110011001101100110001111110100000001100101011010100010101000000212212122222111121121111122112211112221212222211212122112222211111212211111111111111111111111111111", "positions_angstrom": [[4.599, 4.959, 12.898], [1.434, 0.31, 13.279], [8.588, 9.687, 10.359], [0.548, 10.45, 10.822], [0.623, 6.766, 10.722], [1.096, 2.348, 11.568], [4.453, 9.65, 6.9], [6.961, 9.959, 14.936], [8.537, 1.467, 6.452], [8.535, 6.952, 10.719], [4.364, 6.501, 12.526], [7.376, 3.233, 5.139], [0.946, 4.693, 7.141], [1.416, 1.65, 16.526], [5.676, 0.602, 10.947], [6.876, 3.673, 9.062], [5.668, 2.308, 6.664], [4.474, 0.863, 12.096], [1.058, 3.572, 10.544], [7.638, 4.477, 6.18], [7.33, 4.422, 10.422], [7.034, 2.074, 9.398], [7.037, 1.801, 5.924], [3.736, 7.984, 8.959], [1.529, 0.802, 11.766], [9.99, 10.132, 9.673], [4.227, 7.091, 6.553], [0.634, 2.072, 6.732], [2.06, 8.692, 7.034], [2.82, 6.93, 12.358], [6.58, 3.2, 13.231], [4.932, 6.596, 11.02], [9.449, 0.154, 14.064], [10.041, 4.385, 10.705], [2.084, 4.708, 11.076], [10.15, 5.696, 7.164], [1.552, 6.05, 11.89], [1.544, 3.213, 7.47], [5.978, 0.838, 9.311], [6.539, 0.26, 5.547], [0.088, 8.867, 8.866], [5.784, 6.479, 8.529], [7.687, 3.846, 7.678], [4.573, 2.698, 7.79], [7.748, 8.374, 10.911], [5.14, 7.414, 9.674], [0.469, 8.68, 7.284], [9.09, 5.178, 6.039], [6.336, 8.448, 10.081], [5.279, 3.87, 8.704], [3.084, 0.558, 11.348], [10.352, 9.984, 6.508], [4.3, 2.323, 12.83], [0.462, 10.138, 14.398], [9.738, 0.863, 8.639], [5.02, 3.58, 13.616], [5.798, 6.813, 6.922], [9.776, 6.019, 10.222], [4.536, 1.378, 8.746], [9.944, 0.983, 7.038], [3.575, 8.362, 7.37], [5.063, 7.489, 13.622], [6.461, 5.6, 6.093], [0.904, 0.339, 15.781], [6.073, 9.755, 6.763], [4.974, 10.354, 13.273], [9.519, 5.755, 8.658], [6.605, 8.215, 6.611], [3.15, 3.108, 7.129], [6.627, 10.364, 8.179], [1.504, 2.949, 9.058], [10.481, 7.232, 6.767], [4.587, 1.307, 23.044], [2.306, 7.762, 18.001], [1.085, 8.028, 24.433], [1.082, 9.282, 22.85], [2.715, 2.722, 20.537], [6.334, 5.443, 23.333], [6.579, 2.81, 20.64], [1.087, 6.556, 23.046], [6.333, 4.068, 24.803], [8.081, 9.284, 22.851], [9.834, 5.445, 23.333], [4.586, 2.776, 24.435], [2.758, 1.325, 17.322], [1.085, 3.88, 20.766], [8.347, 3.812, 20.73], [10.032, 2.543, 20.549], [8.084, 6.559, 23.043], [9.685, 4.704, 16.448], [2.953, 0.002, 21.169], [1.088, 4.03, 22.854], [7.711, 8.284, 18.913], [6.149, 10.401, 21.169], [1.954, 6.665, 19.64], [3.038, 1.075, 19.256], [6.583, 1.743, 18.672], [2.836, 1.629, 24.861], [2.834, 4.069, 24.812], [3.06, 4.196, 17.413], [7.757, 9.162, 17.051], [9.83, 1.63, 24.861], [2.836, 6.88, 24.861], [4.951, 4.915, 19.07], [8.463, 2.774, 18.594], [6.462, 6.466, 19.536], [9.912, 5.064, 21.299], [6.334, 9.32, 24.809], [8.085, 1.312, 23.035], [4.585, 6.558, 23.042], [4.817, 7.561, 19.062], [9.832, 0.194, 23.334], [4.734, 3.722, 20.649], [6.333, 6.877, 24.86], [9.834, 6.88, 24.859], [4.591, 9.283, 22.848], [4.582, 4.031, 22.852], [2.834, 0.194, 23.333], [2.68, 5.278, 21.104], [8.8, 2.151, 12.189], [1.084, 1.306, 23.05], [4.605, 8.987, 20.707], [4.586, 8.028, 24.433], [9.782, 10.121, 21.197], [2.835, 9.321, 24.802], [8.084, 2.778, 24.429], [8.008, 4.462, 17.472], [6.299, 5.245, 21.212], [8.085, 4.036, 22.848], [6.339, 1.627, 24.858], [8.084, 8.028, 24.434], [9.833, 4.071, 24.805], [6.337, 0.191, 23.333], [6.335, 3.285, 17.268], [1.472, 3.022, 15.643], [1.142, 9.354, 20.804], [7.833, 9.376, 20.706], [5.886, 8.328, 16.462], [1.084, 2.78, 24.438], [2.818, 8.004, 20.887], [2.835, 5.442, 23.338], [9.83, 9.321, 24.806], [0.364, 2.263, 17.692], [6.363, 7.893, 21.027], [1.141, 4.453, 16.912], [8.163, 5.248, 19.3], [10.026, 6.643, 14.781], [0.675, 5.758, 13.18], [4.804, 4.727, 16.985], [1.04, 0.336, 19.371], [9.796, 1.135, 18.948], [9.329, 10.418, 17.628], [4.16, 6.472, 16.626], [7.548, 8.756, 12.454], [8.034, 3.828, 12.157], [8.608, 5.115, 13.263], [8.058, 0.652, 19.719], [6.56, 5.828, 17.355], [0.504, 8.546, 14.388], [1.378, 5.97, 16.002], [5.289, 9.027, 14.728], [4.828, 3.882, 15.191], [0.384, 7.698, 20.056], [4.045, 9.836, 18.843], [6.534, 0.202, 17.546], [8.751, 7.716, 15.977], [4.712, 2.148, 19.242], [3.997, 8.264, 17.412], [0.991, 4.894, 18.915], [7.724, 0.35, 13.044], [3.723, 9.304, 15.739]]}, "structure_after_r2SCAN": {"cell_angstrom": [10.5, 10.5, 30.0], "elements": "O O O O O O O O O O Si O O Si O Si O Si Si Si O O Si O Si Si O O O O O O O O O Si Si Si Si O O O O Si Si Si Si O O O O O O Si O Si Si Si O Si Si O O O Si O O O O O O O O O Hf O O Hf O O O O Hf Hf O Hf Hf O O O O O O O Hf Hf Hf O O O Hf O O O O Hf O O O O O Hf Hf O O O O Hf O O O Hf Hf O O Hf Hf O O O Hf O Hf O O Hf Hf O Hf O Hf O O O Ta O Ce O Ta O Ta O O O Ta O O O O O Ta O O O O O O Ta O Ce O", "tags": "111111010110011001101100110001111110100000001100101011010100010101000000212212122222111121121111122112211112221212222211212122112222211111212211111111111111111111111111111", "positions_angstrom": [[4.393, 4.739, 12.773], [1.417, 0.119, 13.232], [8.522, 9.607, 10.286], [0.424, 10.444, 10.845], [0.541, 6.704, 10.795], [1.195, 2.282, 11.571], [4.453, 9.65, 6.9], [6.902, 9.68, 14.885], [8.537, 1.467, 6.452], [8.482, 6.883, 10.699], [4.294, 6.295, 12.418], [7.376, 3.233, 5.139], [0.946, 4.693, 7.141], [1.303, 1.035, 16.381], [5.667, 0.471, 10.896], [6.876, 3.673, 9.062], [5.668, 2.308, 6.664], [4.424, 0.62, 12.002], [1.078, 3.507, 10.544], [7.638, 4.477, 6.18], [7.38, 4.436, 10.379], [7.024, 2.078, 9.44], [7.037, 1.801, 5.924], [3.736, 7.984, 8.959], [1.512, 0.695, 11.746], [9.93, 10.107, 9.659], [4.227, 7.091, 6.553], [0.634, 2.072, 6.732], [2.06, 8.692, 7.034], [2.781, 6.845, 12.328], [6.506, 3.117, 12.94], [4.845, 6.411, 10.915], [9.423, -0.158, 13.891], [10.026, 4.284, 10.688], [2.099, 4.688, 10.932], [10.15, 5.696, 7.164], [1.537, 5.936, 11.86], [1.544, 3.213, 7.47], [5.978, 0.838, 9.311], [6.539, 0.26, 5.547], [0.088, 8.867, 8.866], [5.784, 6.479, 8.529], [7.687, 3.846, 7.678], [4.573, 2.698, 7.79], [7.703, 8.303, 10.875], [5.093, 7.358, 9.672], [0.469, 8.68, 7.284], [9.09, 5.178, 6.039], [6.263, 8.386, 10.114], [5.279, 3.87, 8.704], [3.027, 0.322, 11.256], [10.352, 9.984, 6.508], [4.239, 2.093, 12.667], [0.415, 9.737, 14.18], [9.738, 0.863, 8.639], [4.948, 3.366, 13.388], [5.798, 6.813, 6.922], [9.731, 5.946, 10.236], [4.536, 1.378, 8.746], [9.944, 0.983, 7.038], [3.575, 8.362, 7.37], [5.123, 7.211, 13.46], [6.461, 5.6, 6.093], [0.796, -0.306, 15.678], [6.073, 9.755, 6.763], [4.93, 10.121, 13.176], [9.519, 5.755, 8.658], [6.605, 8.215, 6.611], [3.15, 3.108, 7.129], [6.627, 10.364, 8.179], [1.504, 2.949, 9.058], [10.481, 7.232, 6.767], [4.439, 0.615, 22.807], [2.21, 7.229, 17.754], [0.937, 7.336, 24.197], [0.934, 8.59, 22.614], [2.554, 2.05, 20.334], [6.185, 4.752, 23.096], [6.434, 2.185, 20.415], [0.939, 5.865, 22.809], [6.185, 3.377, 24.567], [7.933, 8.592, 22.614], [9.686, 4.753, 23.097], [4.438, 2.085, 24.198], [2.668, 0.738, 17.14], [0.956, 3.244, 20.542], [8.223, 3.14, 20.502], [9.92, 1.881, 20.366], [7.936, 5.868, 22.806], [9.574, 4.114, 16.249], [2.806, -0.687, 20.941], [0.94, 3.339, 22.617], [7.612, 7.654, 18.719], [5.992, 9.753, 20.927], [1.924, 6.013, 19.337], [2.916, 0.43, 19.068], [6.448, 1.15, 18.487], [2.688, 0.937, 24.624], [2.686, 3.378, 24.575], [2.952, 3.603, 17.146], [7.649, 8.603, 16.916], [9.682, 0.938, 24.624], [2.688, 6.188, 24.624], [4.798, 4.318, 18.85], [8.356, 2.151, 18.402], [6.342, 5.825, 19.33], [9.767, 4.398, 21.061], [6.186, 8.628, 24.572], [7.937, 0.62, 22.798], [4.436, 5.867, 22.805], [4.696, 6.929, 18.833], [9.684, -0.498, 23.097], [4.567, 3.099, 20.425], [6.185, 6.186, 24.624], [9.686, 6.188, 24.623], [4.442, 8.591, 22.612], [4.434, 3.34, 22.616], [2.686, -0.498, 23.097], [2.576, 4.602, 20.858], [8.782, 1.981, 12.182], [0.935, 0.615, 22.814], [4.48, 8.322, 20.49], [4.438, 7.336, 24.196], [9.656, 9.437, 20.922], [2.687, 8.629, 24.566], [7.936, 2.086, 24.193], [7.904, 3.838, 17.27], [6.12, 4.596, 20.986], [7.936, 3.344, 22.611], [6.191, 0.935, 24.621], [7.936, 7.337, 24.198], [9.685, 3.38, 24.568], [6.189, -0.5, 23.096], [6.223, 2.679, 17.058], [1.307, 2.381, 15.456], [1.019, 8.645, 20.561], [7.689, 8.749, 20.483], [5.817, 7.785, 16.206], [0.936, 2.088, 24.201], [2.706, 7.318, 20.651], [2.687, 4.75, 23.101], [9.681, 8.63, 24.569], [0.273, 1.65, 17.562], [6.244, 7.243, 20.813], [1.015, 3.828, 16.715], [8.022, 4.604, 19.102], [10.055, 6.247, 14.675], [0.749, 5.363, 13.104], [4.704, 4.183, 16.792], [0.928, -0.362, 19.131], [9.687, 0.494, 18.799], [9.192, 9.859, 17.42], [4.073, 5.922, 16.414], [7.49, 8.666, 12.415], [8.097, 3.677, 12.045], [8.626, 4.907, 13.229], [7.93, 0.049, 19.544], [6.48, 5.234, 17.154], [0.428, 8.16, 13.971], [1.281, 5.403, 15.899], [5.256, 8.712, 14.605], [4.815, 3.478, 14.975], [0.326, 6.984, 19.766], [3.94, 9.211, 18.638], [6.344, -0.442, 17.444], [8.688, 7.291, 15.786], [4.565, 1.543, 19.027], [3.908, 7.71, 17.196], [0.896, 4.254, 18.693], [7.642, 0.206, 13.072], [3.662, 8.854, 15.582]]}, "run_times": ["melt and quench of 2 cells with the learned potential PET-MAD, 64 runs (171 atoms): 2,213 to 5,624 s each on 4 vCPUs (AMD EPYC, Intel Xeon).", "r²SCAN relaxation, 128 runs (171 atoms): 453 to 12,162 s each on 16 vCPUs (AMD EPYC, Intel Xeon).", "HSE06 single point, 4 runs (171 atoms): 829 to 1,451 s each on 16 vCPUs (Intel Xeon)."]}